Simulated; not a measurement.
{"material": "amorphous Ti₉₀Ge₁₀ oxide", "nominal_atomic_percent": {"Ge": 3.33, "O": 66.67, "Ti": 30.0}, "how_its_cells_were_made": "The learned potential PET-MAD-S 1.6 cooled 6 melts of about 100 atoms (starting temperature 2700 to 3300 K) at 60 to 73 K/ps, with its pressure corrected to DFT's, to 45% of their starting temperature, and then to 300 K in a few ps. VASP, in r²SCAN+rVV10 without spin, then relaxed each glass's atoms and volume at 0 K. Springs kept the hot anions from pairing. So fast a quench leaves more disorder than a real glass has, and the composition may really crystallise or unmix.", "cell": "Number 1 of 6. One cell's values scatter about the glass's.", "atoms_in_the_cell": {"Ge": 3, "O": 66, "Ti": 30}, "structure": {"method": "A learned potential's quench, last relaxed in r²SCAN+rVV10 by our DFT code.", "cubic_cell_side_angstrom": 10.283, "positions_angstrom": {"Ge": [[9.48, 7.75, 3.43], [8.3, 4.9, 4.0], [5.44, 1.58, 5.51]], "O": [[4.91, 3.07, 8.89], [2.71, 9.96, 9.22], [8.9, 0.95, 5.82], [3.82, 8.85, 1.04], [9.78, 5.14, 6.7], [0.93, 8.19, 0.54], [0.73, 0.2, 7.59], [9.21, 1.11, 3.18], [2.42, 4.93, 6.89], [2.93, 6.75, 1.95], [1.43, 2.1, 3.32], [4.58, 0.55, 7.8], [5.31, 8.39, 9.31], [6.61, 2.21, 6.68], [5.92, 2.37, 3.99], [0.86, 2.64, 6.19], [1.11, 7.19, 6.46], [3.24, 7.31, 8.47], [1.7, 5.19, 4.33], [4.79, 4.82, 3.92], [9.56, 3.6, 4.48], [8.74, 7.96, 1.84], [9.15, 9.62, 10.19], [3.1, 9.11, 3.64], [0.86, 8.1, 3.4], [5.48, 9.28, 3.22], [2.91, 8.89, 6.44], [9.76, 2.71, 1.1], [9.18, 2.55, 8.08], [7.8, 3.97, 2.57], [3.94, 0.59, 5.1], [2.61, 2.53, 8.06], [8.14, 8.76, 4.03], [1.69, 0.05, 1.89], [7.65, 3.74, 10.21], [5.31, 8.24, 6.86], [4.3, 2.99, 6.0], [7.72, 7.75, 9.38], [5.59, 6.86, 1.52], [3.78, 6.89, 4.99], [5.86, 5.9, 9.63], [5.02, 5.58, 7.03], [6.19, 10.12, 5.45], [6.17, 7.6, 4.72], [2.47, 2.49, 0.57], [9.45, 8.51, 6.06], [3.38, 5.41, 10.08], [7.65, 7.06, 6.95], [7.66, 9.71, 7.64], [6.81, 1.55, 1.5], [0.59, 5.11, 1.12], [9.66, 5.99, 9.01], [5.5, 3.81, 1.3], [0.84, 3.82, 9.31], [4.84, 1.07, 0.17], [7.2, 1.19, 9.24], [8.48, 5.85, 0.72], [7.14, 4.85, 5.31], [4.0, 1.37, 2.59], [1.07, 0.16, 4.92], [6.61, 9.3, 1.1], [7.19, 6.16, 2.98], [0.63, 1.16, 9.81], [0.01, 8.23, 8.51], [9.49, 6.18, 4.21], [3.08, 4.14, 2.34]], "Ti": [[3.62, 1.39, 9.1], [1.1, 1.73, 1.47], [6.22, 7.04, 8.27], [9.57, 4.41, 10.21], [9.61, 6.85, 7.29], [2.62, 0.63, 3.74], [10.09, 1.67, 4.73], [6.25, 2.54, 10.14], [4.98, 10.17, 1.6], [6.82, 8.04, 2.68], [0.68, 4.38, 5.63], [0.91, 9.22, 6.29], [4.01, 9.09, 8.01], [9.37, 7.47, 10.27], [2.17, 4.39, 0.6], [2.87, 6.73, 6.76], [6.81, 5.31, 1.23], [4.28, 7.01, 0.2], [3.13, 5.68, 3.45], [4.74, 3.15, 2.81], [4.59, 8.9, 4.94], [8.3, 2.23, 2.15], [0.78, 9.65, 9.43], [7.45, 9.62, 9.68], [3.94, 3.86, 7.45], [5.64, 5.84, 5.28], [7.95, 1.34, 7.41], [2.05, 8.44, 2.02], [7.49, 8.79, 5.95], [0.67, 2.25, 8.2]]}}, "density": {"method": "The volume that VASP's r²SCAN+rVV10 gave after the learned potential's quench.", "known_error": "It was 4% from the measured density (root mean square) in 45 oxide glasses and dense films.", "g_per_cm3": 4.14}, "thermal_conductivity": {"method": "Calculated by the harmonic theory of Allen and Feldman, in r²SCAN+rVV10 without spin, by our plane-wave PAW DFT code. That relaxed the cell's atoms again at its volume, to 0.003 eV/Å, and found its force constants by perturbation theory, at 500 eV and Γ. They were interpolated to 4×4×4 wavevectors, with the long-ranged forces of the Born charges. A mode's diffusivity sums its couplings to the others by the heat flux, and we gave that sum's delta function a Gaussian's standard deviation of 1.2 meV, which is four spacings of the lower half of the modes. The modes have Bose–Einstein statistics, and the structure is frozen at every temperature. Anharmonicity, the long free paths of sound waves, any electrons' heat and a film's interfaces are left out.", "known_error": "It usually reads low, and it failed its check on films. For about 55 bulk oxide glasses at room temperature, it gave a median 0.8 of the measured value, and 0.65 to 1.1 for eight in ten. About a quarter of those were measured as diffusivities, which we multiplied by our own heat capacities. For 19 oxide and nitride films the median was 0.8 too, but that range was 0.5 to 1.6, and it predicted the changes between one laboratory's films no better than assuming none. In–Zn and In–Ga–Zn oxides read 0.45 to 0.75, and no oxide of Hf or Zr could be checked. Other temperatures are nearly unchecked, and the cold values can be much lower still, as Si₃N₄'s was at 100 K.", "at_300_k_w_per_m_k": 1.24, "along_x_y_and_z_at_300_k_w_per_m_k": [1.29, 1.21, 1.22], "by_temperature_w_per_m_k": {"100 K": 0.547, "150 K": 0.813, "200 K": 1.01, "250 K": 1.14, "300 K": 1.24, "400 K": 1.37, "500 K": 1.43, "600 K": 1.48}}, "dielectric_response": {"method": "Perturbation theory in r²SCAN+rVV10 by our DFT code, on a shifted 2×2×2 mesh, with the ions' part from the harmonic modes at Γ. One soft mode can dominate that part in a cell.", "known_error": "These weren't themselves checked against measurements. In 356 oxide cells both constants were a median 2% above those of a method in VASP, whose static constant erred by about 25% against measured oxides. That one was 1.6 to 1.8 times too high for five of nine films with much La or Zr, and only 0.4 to 0.6 of the four highest measured constants, those of Nb₂O₅, SrTa₂O₆, LaLuO₃ and a bismuth borate.", "electronic_dielectric_constant": 5.71, "static_dielectric_constant": 33.2, "mean_born_charges_e": {"Ge": 4.33, "O": -2.62, "Ti": 5.33}}, "run_times": ["r²SCAN+rVV10 relaxation, perturbation theory with a field and Allen–Feldman sums in our DFT code (99 atoms): 460 s on 16 vCPUs (AMD EPYC)."]}